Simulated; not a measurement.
{"material": "amorphous Be₀.₅Si₀.₅O₁.₀₉N₀.₂₇ on monolayer MoS₂", "family": "amorphous insulators on monolayer channels", "design": {"channel": "MoS2", "host": "Be", "guest": "Si", "share": 0.5, "nitrogen": 0.2}, "what": "one periodic stack of amorphous Be₀.₅Si₀.₅O₁.₀₉N₀.₂₇ and monolayer MoS₂, with two interfaces", "formula": "Be31Mo12H8N18O70S24Si31", "method": "A stack is periodic, with one perfect trigonal prismatic sheet of 12 formula units between the two faces of a film of the insulator. The film was melted and quenched alone by the learned potential PET-MAD, with every mass set to 25 u, and four hydrogens on each face, which extra anions balance (two H₂O in an oxide). Restraints kept it within 21 Å, the anions apart, and each hydrogen on an anion near its face. That potential, with D3's dispersion, laid the sheet on the film and set the stack's height. Then r²SCAN+rVV10 relaxed its atoms for up to about eight steps at Γ, and r²SCAN at one other k-point lined up the sheet and the film's middle by the potentials at their atoms. The insulator's edges are medians over 6 cells of the glass alone, which PET-MAD quenched and r²SCAN relaxed. They are from PBE0 with 1/ε∞ of exact exchange, in one snapshot of PET-MAD's zero-point and 300 K vibrations. The sheet is cut from the 2H crystal, as r²SCAN+rVV10 relaxes that. Its edges are the free sheet's in HSE06, each moved as spin–orbit coupling moves r²SCAN's. The code is our DFT code, but for the crystal, the spin–orbit shifts and the glass's ε∞, which are VASP's. VASP is version 6.6.1, in our patched build r9 for the channel, and its unpatched build for the permittivity. Stacks and cells of the glass are tested by their structures, with limits of our own, and those that fail are left out of the means. A stack fails if its film flew apart in the melt, if its film is polarised, if it holds a molecule of N₂, or if it partly crystallised. A cell of the glass fails for either of the last two reasons, and also counts as partly crystallised if neighbouring cations' bond-order vectors q₆ overlap by over 0.5 on average. One with a bond between two anions is also run in r²SCAN on 2×2×2 k-points, and fails unless it has a gap of at least 0.5 eV there. Any that fail several tests are counted under only one. The method's own check against measurements was made without these tests. A film counts as polarised if its ions' formal charges, such as −2 for O, add up to a dipole of over 15 e Å, or if its potential varies by over 1 eV with depth. That potential is r²SCAN's at the atoms, less the bulk glass's, averaged over each of six layers 3 Å deep, and without the part that the two surfaces share in the median of this design's films.", "check_against_measurements": {"summary": "This method failed its check, against 20 barriers for holes by photoemission on MoS₂ and WS₂ of one or more layers. A change of insulator was 1.31 eV off (root mean square), where 0.5 was allowed and predicting no change gives 1.28. The values were 1.0 eV off, and the worst, one each of TiO₂ and ZnO, 2.5 eV. Three changes of channel on silica were 0.95 eV off, against 0.57. Six conduction edges by internal photoemission were from 0.4 eV too low to 1.4 eV too high. These figures are from before hydrogen was tethered to the anions in the melt. The channel's gap, which the barrier for electrons subtracts, is unchecked, as are the density, the permittivity and the bonds.", "properties": {}}, "caveats": ["A stack has a gap if r²SCAN gives it over 0.3 eV at its one k-point. The others are averaged in, and the mean is unsound if they are the majority.", "By our own rule, a cell is partly crystallised if its cations' strongest Bragg peak is over half a perfect crystal's. Glassy ones have 0.15 to 0.4 of it, and some lie between.", "The hybrid's gaps of these glasses can miss those of real films by about 2 eV either way. Silica's is 9.9 eV against a measured 8.9 (Afanas'ev and Stesmans, 2000).", "The quick quench leaves defects in some films, such as molecules of water, or silicon with under four anions."], "caution": "Some of these results are doubtful; see the notes after them.", "against_photoemission": "This very pair wasn't compared. In the check's SiO₂ on monolayer MoS₂, the insulator's conduction edge over the channel's valence edge is 1.41 eV above one group's measured value. In the check's SiO₂ on multilayer MoS₂, the insulator's conduction edge over the channel's valence edge is 0.97 eV above one group's measured value. Nitrogen moves the valence edge, and this design may miss by another amount.", "this_stack": {"electron_barrier_ev": 3.252, "hole_barrier_ev": 2.06, "r2scan_gap_at_one_k_point_ev": 1.836}, "mean_of_all_stacks": {"electron_barrier_ev": 3.053, "hole_barrier_ev": 2.253, "percent_with_a_gap": 100.0}, "stacks_in_the_mean": "6 of 16", "partly_crystallised": false, "strongest_bragg_peak_of_the_cations": 0.208, "closest_pair_across_without_hydrogen": {"atoms": "S–Be", "angstrom": 2.58}, "hydrogens_on_no_anion": 0, "oxygens_with_two_or_more_hydrogens": 0, "silicons_with_under_four_anions": 0, "quench_ps": 14.4, "structure_from_learned_potential": {"lattice_angstrom": [[11.0, 0.0, 0.0], [-5.5, 9.526, 0.0], [0.0, 0.0, 25.563]], "sites_fractional": [["Mo", 0.183, 0.667, 0.058], ["S", 0.8492, 0.3339, 0.9974], ["S", 0.8501, 0.3346, 0.119], ["Mo", 0.3498, 0.0003, 0.0586], ["S", 0.0169, 0.6672, 0.997], ["S", 0.0168, 0.6679, 0.1188], ["Mo", 0.182, 0.1659, 0.0581], ["S", 0.8509, 0.8343, 0.9968], ["S", 0.8513, 0.835, 0.1178], ["Mo", 0.3499, 0.502, 0.0579], ["S", 0.0169, 0.1682, 0.9968], ["S", 0.0162, 0.1681, 0.1188], ["Mo", 0.516, 0.8348, 0.0588], ["S", 0.1827, 0.5005, 0.9972], ["S", 0.1832, 0.501, 0.1189], ["Mo", 0.5184, 0.3345, 0.0582], ["S", 0.1834, 0.9998, 0.9975], ["S", 0.1823, 0.0003, 0.1193], ["Mo", 0.6842, 0.6679, 0.0578], ["S", 0.3512, 0.3341, 0.9985], ["S", 0.3494, 0.334, 0.1183], ["Mo", 0.8501, 0.0011, 0.0576], ["S", 0.5183, 0.6705, 0.9976], ["S", 0.5173, 0.6681, 0.1187], ["Mo", 0.6825, 0.1676, 0.0585], ["S", 0.3504, 0.8341, 0.9978], ["S", 0.3484, 0.8328, 0.1192], ["Mo", 0.8501, 0.501, 0.0581], ["S", 0.5164, 0.1671, 0.9974], ["S", 0.5165, 0.1686, 0.1188], ["Mo", 0.0172, 0.8339, 0.0578], ["S", 0.684, 0.5009, 0.9972], ["S", 0.6844, 0.5022, 0.1189], ["Mo", 0.0165, 0.3345, 0.0579], ["S", 0.6821, 0.0011, 0.9975], ["S", 0.6838, 0.0012, 0.1189], ["N", 0.1765, 0.3155, 0.7108], ["Si", 0.2285, 0.3971, 0.3726], ["Be", 0.151, 0.4507, 0.5888], ["O", 0.9584, 0.0232, 0.2304], ["Si", 0.347, 0.6399, 0.3089], ["Be", 0.9667, 0.5312, 0.5794], ["O", 0.5846, 0.6056, 0.3178], ["O", 0.5014, 0.5038, 0.5074], ["O", 0.5874, 0.2841, 0.6307], ["O", 0.5573, 0.8812, 0.8625], ["O", 0.4311, 0.895, 0.4182], ["O", 0.1383, 0.3086, 0.5678], ["Si", 0.104, 0.2946, 0.7726], ["Si", 0.5831, 0.6629, 0.2565], ["Si", 0.3016, 0.0046, 0.8473], ["Si", 0.1631, 0.6429, 0.5047], ["O", 0.9434, 0.0666, 0.5238], ["N", 0.4602, 0.5469, 0.8007], ["Be", 0.6942, 0.8338, 0.7134], ["Be", 0.9813, 0.9716, 0.6798], ["O", 0.0678, 0.4889, 0.7096], ["O", 0.0627, 0.3283, 0.4717], ["Si", 0.0105, 0.7692, 0.6233], ["O", 0.0299, 0.0896, 0.6349], ["O", 0.1465, 0.7735, 0.6516], ["Si", 0.5413, 0.9853, 0.3717], ["O", 0.9167, 0.1037, 0.4233], ["Be", 0.3247, 0.4929, 0.8476], ["Si", 0.7639, 0.7179, 0.4394], ["N", 0.9281, 0.241, 0.7633], ["O", 0.8324, 0.6166, 0.4351], ["O", 0.4844, 0.7094, 0.5855], ["O", 0.7673, 0.7623, 0.5012], ["Si", 0.638, 0.6557, 0.8101], ["N", 0.4889, 0.0023, 0.2171], ["O", 0.8656, 0.1623, 0.6098], ["O", 0.1751, 0.9533, 0.8034], ["Be", 0.2686, 0.0797, 0.7009], ["O", 0.3145, 0.195, 0.659], ["O", 0.181, 0.2371, 0.3626], ["Be", 0.797, 0.9549, 0.2347], ["Si", 0.293, 0.1277, 0.4562], ["O", 0.9959, 0.5742, 0.5206], ["O", 0.2008, 0.4501, 0.8026], ["O", 0.9315, 0.8238, 0.6594], ["Si", 0.4239, 0.1936, 0.614], ["Be", 0.4567, 0.5606, 0.4589], ["Be", 0.6533, 0.2799, 0.6819], ["O", 0.6007, 0.6339, 0.4216], ["Be", 0.0496, 0.4475, 0.4307], ["O", 0.2057, 0.6395, 0.3038], ["Be", 0.0061, 0.1679, 0.583], ["O", 0.7703, 0.8936, 0.5914], ["Be", 0.0842, 0.5504, 0.34], ["N", 0.3269, 0.9722, 0.7176], ["Be", 0.126, 0.0518, 0.7796], ["Si", 0.9147, 0.3751, 0.7346], ["N", 0.2828, 0.7864, 0.5369], ["N", 0.4385, 0.2866, 0.3253], ["N", 0.1834, 0.6297, 0.4402], ["O", 0.1777, 0.0667, 0.2961], ["O", 0.6939, 0.0097, 0.2535], ["O", 0.3436, 0.6049, 0.7147], ["O", 0.421, 0.6885, 0.3703], ["Si", 0.8369, 0.9865, 0.3796], ["O", 0.2871, 0.3606, 0.8825], ["O", 0.4425, 0.7, 0.4766], ["Be", 0.3512, 0.6058, 0.775], ["O", 0.6802, 0.9654, 0.3759], ["O", 0.9203, 0.0183, 0.3263], ["Be", 0.1635, 0.1933, 0.6707], ["N", 0.3813, 0.7641, 0.7927], ["O", 0.0819, 0.8546, 0.5683], ["Si", 0.5598, 0.8759, 0.7935], ["O", 0.4185, 0.27, 0.5609], ["O", 0.8401, 0.8486, 0.4014], ["O", 0.6615, 0.8066, 0.7769], ["O", 0.8109, 0.3124, 0.6819], ["O", 0.8952, 0.6017, 0.6088], ["O", 0.8918, 0.4332, 0.4363], ["Si", 0.8462, 0.5082, 0.3902], ["N", 0.4954, 0.484, 0.2356], ["O", 0.2658, 0.5315, 0.6338], ["O", 0.4671, 0.9167, 0.3164], ["Be", 0.5424, 0.6436, 0.3696], ["N", 0.3522, 0.0128, 0.6045], ["O", 0.0299, 0.7268, 0.754], ["O", 0.5698, 0.1429, 0.3733], ["Si", 0.496, 0.0719, 0.7531], ["O", 0.096, 0.427, 0.3721], ["O", 0.4047, 0.8216, 0.6558], ["O", 0.8231, 0.9833, 0.7001], ["Be", 0.7423, 0.5282, 0.5855], ["Be", 0.9786, 0.7106, 0.3125], ["O", 0.9228, 0.6392, 0.8507], ["O", 0.2736, 0.0762, 0.3956], ["Si", 0.375, 0.7829, 0.8576], ["O", 0.3316, 0.4589, 0.4216], ["Si", 0.3118, 0.8951, 0.6562], ["O", 0.1328, 0.1794, 0.8086], ["Si", 0.3588, 0.7267, 0.4282], ["Be", 0.661, 0.6017, 0.5275], ["O", 0.3167, 0.4726, 0.3156], ["N", 0.4655, 0.7225, 0.2601], ["Si", 0.1989, 0.47, 0.6927], ["O", 0.6919, 0.4097, 0.3671], ["Be", 0.1685, 0.3881, 0.5167], ["Si", 0.5853, 0.2698, 0.3338], ["O", 0.4514, 0.2636, 0.4629], ["O", 0.0038, 0.4328, 0.6041], ["O", 0.221, 0.5412, 0.5341], ["Be", 0.5438, 0.7338, 0.8916], ["Be", 0.8485, 0.5013, 0.487], ["Si", 0.2739, 0.1654, 0.3437], ["O", 0.2831, 0.1161, 0.8808], ["N", 0.5894, 0.7265, 0.6717], ["O", 0.7516, 0.6261, 0.7808], ["O", 0.2733, 0.0107, 0.4982], ["O", 0.9692, 0.8198, 0.2865], ["N", 0.6206, 0.0179, 0.7552], ["O", 0.2918, 0.8639, 0.8766], ["O", 0.1705, 0.166, 0.4684], ["N", 0.7026, 0.4611, 0.525], ["Be", 0.8351, 0.9102, 0.5354], ["Si", 0.0097, 0.9826, 0.2827], ["Be", 0.7971, 0.0911, 0.7397], ["Be", 0.6286, 0.1327, 0.2446], ["O", 0.8592, 0.4591, 0.7699], ["O", 0.6703, 0.6198, 0.589], ["O", 0.5641, 0.2257, 0.73], ["N", 0.6552, 0.6908, 0.8743], ["O", 0.1177, 0.044, 0.7195], ["O", 0.3703, 0.6451, 0.8861], ["Si", 0.5218, 0.3648, 0.5134], ["O", 0.4462, 0.0705, 0.814], ["Be", 0.2314, 0.2123, 0.8605], ["Be", 0.8865, 0.2982, 0.6297], ["N", 0.9649, 0.5892, 0.3445], ["Si", 0.4209, 0.6842, 0.6549], ["O", 0.6498, 0.2509, 0.2794], ["Si", 0.2508, 0.9178, 0.5502], ["Be", 0.8504, 0.0317, 0.6367], ["Si", 0.0221, 0.1616, 0.4716], ["Be", 0.4553, 0.4336, 0.3017], ["Be", 0.1699, 0.8579, 0.7545], ["Si", 0.6408, 0.7417, 0.6096], ["Si", 0.5217, 0.9018, 0.2581], ["Si", 0.8974, 0.6174, 0.7874], ["Be", 0.3893, 0.7097, 0.5367], ["N", 0.7242, 0.7843, 0.2272], ["H", 0.803, 0.7637, 0.2213], ["H", 0.5591, 0.4495, 0.2212], ["H", 0.395, 0.9982, 0.2183], ["H", 0.4172, 0.4545, 0.2089], ["H", 0.0108, 0.655, 0.8643], ["H", 0.3402, 0.3759, 0.9144], ["H", 0.4388, 0.4638, 0.7771], ["H", 0.7492, 0.7267, 0.8919]]}, "structure_after_r2scan": {"lattice_angstrom": [[11.0, 0.0, 0.0], [-5.5, 9.526, 0.0], [0.0, 0.0, 25.563]], "sites_fractional": [["Mo", 0.2046, 0.6768, 0.0551], ["S", 0.8708, 0.3436, 0.9947], ["S", 0.8722, 0.3449, 0.1169], ["Mo", 0.3717, 0.0112, 0.0563], ["S", 0.0381, 0.6772, 0.9941], ["S", 0.0385, 0.6771, 0.1166], ["Mo", 0.2036, 0.1761, 0.0555], ["S", 0.8729, 0.8453, 0.9941], ["S", 0.8718, 0.8436, 0.1161], ["Mo", 0.3708, 0.512, 0.0545], ["S", 0.0377, 0.1767, 0.9942], ["S", 0.0384, 0.1775, 0.1168], ["Mo", 0.5383, 0.8456, 0.0563], ["S", 0.2024, 0.5094, 0.994], ["S", 0.2053, 0.5107, 0.1165], ["Mo", 0.5399, 0.3451, 0.0554], ["S", 0.2048, 0.0095, 0.9951], ["S", 0.204, 0.0104, 0.1173], ["Mo", 0.7054, 0.6784, 0.0548], ["S", 0.3726, 0.3436, 0.9954], ["S", 0.3709, 0.3446, 0.1156], ["Mo", 0.8718, 0.011, 0.0557], ["S", 0.539, 0.6821, 0.9938], ["S", 0.5377, 0.6769, 0.1159], ["Mo", 0.7047, 0.1777, 0.0562], ["S", 0.3726, 0.8455, 0.9951], ["S", 0.3698, 0.8427, 0.1169], ["Mo", 0.8716, 0.5111, 0.0554], ["S", 0.5384, 0.1771, 0.9947], ["S", 0.5385, 0.1793, 0.117], ["Mo", 0.0385, 0.8438, 0.0555], ["S", 0.7058, 0.5113, 0.994], ["S", 0.7057, 0.5126, 0.1166], ["Mo", 0.038, 0.3435, 0.0555], ["S", 0.705, 0.0118, 0.995], ["S", 0.7055, 0.0112, 0.1174], ["N", 0.1708, 0.3124, 0.7115], ["Si", 0.2244, 0.3956, 0.373], ["Be", 0.1449, 0.4488, 0.5894], ["O", 0.9562, 0.0249, 0.2304], ["Si", 0.3437, 0.6391, 0.3093], ["Be", 0.9606, 0.5285, 0.5793], ["O", 0.5841, 0.6082, 0.3179], ["O", 0.4966, 0.5012, 0.5078], ["O", 0.582, 0.2769, 0.6318], ["O", 0.5503, 0.878, 0.8642], ["O", 0.4274, 0.8939, 0.4188], ["O", 0.1328, 0.3068, 0.5686], ["Si", 0.0986, 0.2912, 0.7735], ["Si", 0.5811, 0.6636, 0.2568], ["Si", 0.2942, 0.9988, 0.8478], ["Si", 0.1579, 0.6417, 0.5048], ["O", 0.9369, 0.064, 0.5234], ["N", 0.4561, 0.5427, 0.8017], ["Be", 0.6885, 0.8318, 0.7144], ["Be", 0.9768, 0.969, 0.6801], ["O", 0.0624, 0.486, 0.7113], ["O", 0.0568, 0.3265, 0.4725], ["Si", 0.005, 0.7665, 0.624], ["O", 0.0257, 0.0867, 0.6352], ["O", 0.1406, 0.7705, 0.6523], ["Si", 0.5369, 0.9847, 0.3723], ["O", 0.9161, 0.1054, 0.4221], ["Be", 0.3194, 0.4868, 0.8481], ["Si", 0.759, 0.7164, 0.4397], ["N", 0.9227, 0.2377, 0.7647], ["O", 0.8287, 0.6162, 0.4354], ["O", 0.4783, 0.7058, 0.5861], ["O", 0.7615, 0.7595, 0.5018], ["Si", 0.6335, 0.6529, 0.8115], ["N", 0.4847, 0.0037, 0.2183], ["O", 0.8603, 0.1596, 0.6106], ["O", 0.1682, 0.9481, 0.8038], ["Be", 0.265, 0.078, 0.702], ["O", 0.3107, 0.1934, 0.66], ["O", 0.1756, 0.2354, 0.3626], ["Be", 0.7941, 0.9552, 0.235], ["Si", 0.2876, 0.1258, 0.4568], ["O", 0.9906, 0.572, 0.5207], ["O", 0.1963, 0.4458, 0.8035], ["O", 0.925, 0.8205, 0.6601], ["Si", 0.419, 0.1907, 0.6147], ["Be", 0.4515, 0.5585, 0.4594], ["Be", 0.6478, 0.2755, 0.6833], ["O", 0.5961, 0.6323, 0.4218], ["Be", 0.0452, 0.4468, 0.4307], ["O", 0.2018, 0.6374, 0.3036], ["Be", 0.0012, 0.1666, 0.5839], ["O", 0.7649, 0.891, 0.5917], ["Be", 0.0804, 0.5485, 0.3398], ["N", 0.3216, 0.9685, 0.7185], ["Be", 0.1185, 0.0461, 0.7801], ["Si", 0.9091, 0.3715, 0.736], ["N", 0.2768, 0.784, 0.5377], ["N", 0.4335, 0.2856, 0.3261], ["N", 0.1794, 0.6281, 0.4404], ["O", 0.173, 0.0643, 0.2967], ["O", 0.6903, 0.0097, 0.2534], ["O", 0.3393, 0.6011, 0.7155], ["O", 0.4171, 0.6874, 0.3706], ["Si", 0.8327, 0.9856, 0.3797], ["O", 0.28, 0.3545, 0.8833], ["O", 0.4384, 0.6983, 0.477], ["Be", 0.3484, 0.6026, 0.7758], ["O", 0.6762, 0.965, 0.3763], ["O", 0.9123, 0.0126, 0.3256], ["Be", 0.1588, 0.1907, 0.6712], ["N", 0.3767, 0.7599, 0.7938], ["O", 0.0757, 0.8519, 0.569], ["Si", 0.5547, 0.8735, 0.795], ["O", 0.4152, 0.2692, 0.5619], ["O", 0.836, 0.8487, 0.4025], ["O", 0.6562, 0.8039, 0.7782], ["O", 0.8052, 0.307, 0.6834], ["O", 0.8902, 0.5993, 0.6092], ["O", 0.8867, 0.4313, 0.4363], ["Si", 0.842, 0.5073, 0.3902], ["N", 0.4906, 0.4837, 0.236], ["O", 0.2588, 0.5299, 0.6345], ["O", 0.463, 0.9155, 0.317], ["Be", 0.5395, 0.6439, 0.3696], ["N", 0.3456, 0.01, 0.6052], ["O", 0.0246, 0.7218, 0.7548], ["O", 0.5657, 0.1426, 0.3738], ["Si", 0.49, 0.0677, 0.754], ["O", 0.0919, 0.4255, 0.3721], ["O", 0.399, 0.8186, 0.6566], ["O", 0.8182, 0.9812, 0.7008], ["Be", 0.7382, 0.5275, 0.5856], ["Be", 0.9754, 0.7096, 0.3124], ["O", 0.9186, 0.6334, 0.8518], ["O", 0.2674, 0.0737, 0.3962], ["Si", 0.3691, 0.778, 0.8587], ["O", 0.3261, 0.4568, 0.4224], ["Si", 0.3062, 0.8922, 0.6569], ["O", 0.1274, 0.1748, 0.8089], ["Si", 0.3547, 0.7255, 0.4287], ["Be", 0.6558, 0.5999, 0.5279], ["O", 0.3148, 0.4719, 0.3163], ["N", 0.463, 0.7228, 0.2606], ["Si", 0.1935, 0.4676, 0.6936], ["O", 0.6869, 0.4107, 0.3674], ["Be", 0.1633, 0.3862, 0.5173], ["Si", 0.5809, 0.2697, 0.3344], ["O", 0.4468, 0.2602, 0.4636], ["O", 0.9966, 0.4297, 0.6044], ["O", 0.2158, 0.5396, 0.5346], ["Be", 0.5377, 0.7297, 0.8949], ["Be", 0.8435, 0.5004, 0.487], ["Si", 0.269, 0.1638, 0.3443], ["O", 0.2759, 0.1109, 0.8811], ["N", 0.5842, 0.725, 0.6722], ["O", 0.7485, 0.6253, 0.7823], ["O", 0.266, 0.0077, 0.4988], ["O", 0.9646, 0.8174, 0.285], ["N", 0.6155, 0.0146, 0.7565], ["O", 0.2836, 0.8574, 0.8772], ["O", 0.1671, 0.1667, 0.4691], ["N", 0.6986, 0.4597, 0.5254], ["Be", 0.8294, 0.908, 0.5357], ["Si", 0.0056, 0.9808, 0.2825], ["Be", 0.7916, 0.0884, 0.7406], ["Be", 0.6249, 0.1327, 0.2457], ["O", 0.8516, 0.4545, 0.7708], ["O", 0.6643, 0.6168, 0.5896], ["O", 0.5585, 0.2225, 0.7315], ["N", 0.6499, 0.6893, 0.8757], ["O", 0.1129, 0.0406, 0.72], ["O", 0.3645, 0.641, 0.8877], ["Si", 0.5179, 0.3624, 0.5139], ["O", 0.4386, 0.0642, 0.8148], ["Be", 0.224, 0.2067, 0.8607], ["Be", 0.8798, 0.2953, 0.6304], ["N", 0.9612, 0.5876, 0.3448], ["Si", 0.4152, 0.681, 0.6556], ["O", 0.6473, 0.2521, 0.2801], ["Si", 0.2447, 0.9154, 0.5508], ["Be", 0.8445, 0.0284, 0.6371], ["Si", 0.0174, 0.1604, 0.4717], ["Be", 0.4497, 0.4321, 0.3018], ["Be", 0.1651, 0.8525, 0.755], ["Si", 0.635, 0.7391, 0.6102], ["Si", 0.5178, 0.9019, 0.2585], ["Si", 0.8924, 0.6133, 0.7885], ["Be", 0.3834, 0.7064, 0.5374], ["N", 0.7216, 0.7845, 0.2265], ["H", 0.8, 0.7629, 0.2207], ["H", 0.5534, 0.448, 0.2217], ["H", 0.3904, 0.9991, 0.2188], ["H", 0.4115, 0.4545, 0.2098], ["H", 0.0084, 0.6542, 0.8654], ["H", 0.3376, 0.3699, 0.9141], ["H", 0.4358, 0.4604, 0.7778], ["H", 0.7449, 0.726, 0.8927]]}, "definitions": "The barrier for holes is the channel's valence edge less the insulator's, and that for electrons is the insulator's conduction edge less the channel's. By our own rule, the glass's valence edge passes over one filled level for every 20 anions, which in oxides usually puts it 0.2 to 0.7 eV under the highest, and with nitrogen can put it further. Its conduction edge passes over up to as many empty levels that are spread over fewer than ten atoms.", "notes_on_the_results": {"caveats": ["The barriers rest on the dipoles of the film's faces, which the potential and the assumed amount of hydrogen set, and the standard errors leave that out. The potential feels no long-range field, and nothing keeps a film unpolarised. So a stack's barriers are for the film's middle, between faces whose own can differ by up to 1 eV in the stacks that count. An insulator that is grown on a sheet may meet it quite differently, and its screening of the sheet's gap isn't included."]}, "run_times": ["r²SCAN and HSE06 on the channel in our DFT code, 2 runs (3 to 12 atoms): 8 to 30 s each on 16 vCPUs (AMD EPYC, Intel Xeon).", "melt, quench and vibrations of the glass with PET-MAD, 6 runs (132 atoms): 3,693 to 4,147 s each on 4 vCPUs (AMD EPYC).", "r²SCAN relaxation of the glass in our DFT code, 6 runs (132 atoms): 195 to 330 s each on 16 vCPUs (AMD EPYC, Intel Xeon).", "levels of the glass in our DFT code, once with HSE06 and twice with dielectric-dependent PBE0, 6 runs (132 atoms): 140 to 276 s each on 16 vCPUs (AMD EPYC, Intel Xeon).", "melt and quench of the film with PET-MAD, 16 runs (158 atoms): 1,900 to 3,773 s each on 4 vCPUs (AMD EPYC, Intel Xeon).", "relaxation of the sheet on the film with PET-MAD and D3, 16 runs (194 atoms): 597 to 996 s each on 4 vCPUs (AMD EPYC).", "r²SCAN+rVV10 relaxation of the stack in our DFT code, 16 runs (194 atoms): 61 to 322 s each on 16 vCPUs (AMD EPYC, Intel Xeon)."]}